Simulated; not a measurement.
{"formula": "Nd2MgTiO6", "space_group": "P2_1/c", "property": "large polarons", "method": {"name": "r²SCAN, by Fröhlich's model and Feynman's solution of it, from the band masses, the Born charges and the vibrations at Γ", "program": "our DFT code", "known_error": "In our tests on six simple semiconductors and halides, the electrons' coupling lay within 20% of the value that follows from measurements in five (listed by Devreese, arXiv:cond-mat/0004497) and was half of it in CuCl (whose measured phonon we took from memory), and holes, edges of d or f bands and compounds of Pb, Bi or Po weren't tested; none of those tests used our PAW files with 4f in the core."}, "notes": ["With 4f held in the core, the band edges are those of the other electrons, and the real crystal may have a 4f level between them.", "Masses are in electron masses, at the polar phonons' energy from each band edge, and α is the Fröhlich coupling. The model leaves out short-range forces, which can trap a carrier whatever its α.", "Here k is in the reciprocal vectors of the cell that is given.", "The remaining notes are on the crystal's structure and ground state.", "Nd is calculated as trivalent, with its 4f electrons held in the core, so their moment and levels are left out. Its PAW file is pslibrary's, regenerated with an added f projector that was set by agreement with VASP.", "The gap in r²SCAN is usually too narrow, but the 4f levels that are left out, above all Pr's and Tb's, can really lie inside a wide gap, and make the real one narrower still."], "structure": {"cell": {"a": 5.462, "b": 5.613, "c": 9.507, "beta": 125.05}, "sites": [["Nd", "4e", 0.2374, 0.051, 0.7493], ["Mg", "2a", 0, 0, 0], ["Ti", "2d", 0.5, 0, 0.5], ["O", "4e", 0.1683, 0.1997, 0.4545], ["O", "4e", 0.2527, 0.7137, 0.4516], ["O", "4e", 0.345, 0.0254, 0.2567]], "relaxed_in": "r²SCAN", "starting_structure": "a calculated one from the Open Quantum Materials Database"}, "values": {"electron_frohlich_coupling": null, "electron_polaron_binding_meV": null, "electron_polaron_mass_m_e": null, "hole_frohlich_coupling": 4.25, "hole_polaron_binding_meV": 335, "hole_polaron_mass_m_e": null, "mean_longitudinal_polar_phonon_meV": 74}, "ground_state": {"method": "r²SCAN", "program": "our DFT code", "energy_above_hull_meV_per_atom": 0, "magnetic_order_without_4f_moments": "none"}, "notes_on_the_results": {"notes": ["ε∞ is 4.67 and ε₀ is 24.0, and 1/ε∞ − 1/ε₀, as a mean over directions, is 0.172. The longitudinal polar modes that screen most lie between 56 and 85 meV.", "Electrons, at the zone-boundary point k = (0.5, 0, 0): the conductivity mass is 2.7, and α uses ⟨√m⟩² = 2.2. Summed over the polar modes, α is 3.53, and with a mean phonon of 74 meV the length √(ħ/2mω) is 4.8 Å. The polaron is bound by 275 meV, and its mass is 7.0. With the band's anisotropy, the coupling adds to the polaron's mass, to first order, as α = 4.34 would in a round band. By direction and band, the masses run from about 0.98 to 9.2 or more, so one mass stands for them only roughly. So heavy a carrier, with so short a length, may really be a small polaron, which this model doesn't describe. Many carriers would lie further from the edge than the band was followed, so the conductivity mass and the polaron's mass are rough. The band is no ellipsoid, and by a rough estimate its warping could change the polaron's mass by over a fifth. None of these numbers for the electrons counts as a value, since in r²SCAN another valley at Γ, or a flat stretch of the band, lies within 0.05 eV of their edge, and the model leaves that out.", "Holes, at Γ: the conductivity mass is 3.8, and α uses ⟨√m⟩² = 3.2, over 2 bands. Summed over the polar modes, α is 4.25, and with a mean phonon of 74 meV the length √(ħ/2mω) is 4.0 Å. The polaron is bound by 335 meV, and its mass is 12. With the band's anisotropy, the coupling adds to the polaron's mass, to first order, as α = 4.79 would in a round band. The bands' mixing, which is left out, would make the polaron heavier. By direction and band, the masses run from about 0.48 to 8.8 or more, so one mass stands for them only roughly. So heavy a carrier, with so short a length, may really be a small polaron, which this model doesn't describe. Many carriers would lie further from the edge than the band was followed, so the conductivity mass and the polaron's mass are rough. The band is no ellipsoid, and by a rough estimate its warping could change the polaron's mass by over a fifth. So the polaron's mass counts as no value. Another valley at a point near k = (0, 0.46, 0), 0.07 eV further from the gap, is left out.", "Each band within 0.12 eV of an edge is calculated out to 0.4 Å⁻¹ from it, and interpolated smoothly between the calculated directions. The conductivity mass is from the carriers' mean squared speed in those bands, by Boltzmann's weights. Their kT is set to two fifths of the phonons' energy, so that a parabolic band's current would be carried at that energy.", "For the coupling and the range of masses, a band is taken as a parabola in each direction, which understates α and the polaron's mass where it flattens further out. Where it doesn't reach the phonons' energy, the parabola is fitted where it comes nearest to that, and is rough. In the coupling, a split-off band counts by its Boltzmann factor at 300 K, or is left out if it's over 0.04 eV away and flat in some direction. A polaron's mass is the conductivity mass times the factor that Feynman's whole solution gives for the ellipsoid that best fits its band."]}, "run_times": {"this_property": ["Our DFT code, r²SCAN DFPT Γ-point phonons, permittivity and Born charges with their ground state (20 atoms, 36 k-points, 144-point k-mesh for the field's response in a reduced basis): 11 min on 16 vCPUs (Intel Xeon).", "Our DFT code, r²SCAN single point with band energies, 2 runs (20 atoms, 36 k-points, bands at 105 k-points): 18 s each on 16 vCPUs (Intel Xeon).", "Our DFT code, r²SCAN single point with band energies, 6 runs (20 atoms, 36 k-points): from 15 s to 20 s (both of those: bands at 10 k-points) on 4 vCPUs (Intel Xeon), summing to 1.8 min.", "Together these used 3.3 vCPU-hours."]}}